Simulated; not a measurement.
{"formula": "Gd2O3", "space_group": "Ia-3", "property": "barrier to an ion's migration", "of": {"ion": "O", "charge": -2, "mechanism": "vacancy", "path": "the easiest"}, "method": {"name": "HSE06 in a supercell, on paths from nudged elastic bands in the learned potential PET-OMat", "program": "The DFT code, with UPET 0.3.1 and ASE 3.30 for the paths", "known_error": "In our tests on 21 barriers of charged defects in insulators, nearly all of them vacancies, HSE06 missed the measured one by 0.16 eV on average and was too low in 17, where r²SCAN missed by 0.13 eV; none of those tests was on a magnet."}, "notes": ["The barrier is the least energy, above the lowest form of one isolated vacancy, at which the hops that were found join into an endless path. The energy to make the vacancy, its binding to other defects, and zero-point motion are left out.", "The supercell has 80 atoms and repeats every 10.8 Å, with the crystal's lattice held. The vacancy is made by removing O²⁻, against a uniform background charge, so no polaron goes with it. The lattice is r²SCAN's, and HSE06's own could give another barrier. The potential has no notion of charge, so its own energies may be those of another charge.", "The potential's own values come from structures that the learned potential PET-OMat relaxed and DFT didn't. The potential was trained on PBE, and has no notion of charge.", "HSE06 samples the supercell's whole zone with one special k-point.", "PET-OMat takes no spins as input, and learned mostly from parallel ones.", "Fixed settings of the search for hops, unless a run says otherwise: BFGS relaxes the defect's forms to 0.015 eV/Å or for 150 steps, whichever comes first. A band starts with 5 to 9 images between its ends, and has springs of 1 eV/Å² and the improved tangent. FIRE moves it to 0.3 eV/Å or for 25 steps, and then, with its top image climbing and looser limits for the others, to 0.04 eV/Å or for 80 steps. A band that passes a resting place is split there. A top image that hasn't settled is then moved on its own, by BFGS. A hop is given up if its ends relax to other places, if over 0.12 eV/Å is left on its top image, or if an atom jumps over 2.2 Å between images. In a larger cell BFGS relaxes each form and saddle to 0.01 eV/Å or for 110 steps, with a saddle kept from moving along its band. Any band still running 120 minutes into the search is stopped, and so is any relaxation at 180 minutes.", "Fixed settings of DFT's correction of a hop: it takes up to 10 quasi-Newton steps, which start from the potential's force constants and move no atom over 0.2 Å. They end once the next is predicted to change the energy by under 0.02 eV, or 0.06 after the last that is allowed, and that change is added. A saddle whose first forces reach 0.15 eV/Å (rms) is also tested by a step off it, if any step is left. HSE06 takes its own such steps after the semilocal functional's, from that one's geometry and force constants wherever it has settled the cell.", "The remaining notes are on the crystal's structure and ground state.", "The gap in r²SCAN is typically 20 to 30% too narrow, by our tests.", "r²SCAN can choose the wrong magnetic order, or give one to a crystal that really has none."], "caution": "Some of these results are doubtful; see the notes after them.", "structure": {"cell": {"a": 10.801}, "sites": [["Gd", "8a", 0, 0, 0], ["Gd", "24d", 0.2813, 0, 0.25], ["O", "48e", 0.0993, 0.1408, 0.6292]], "relaxed_in": "r²SCAN", "starting_structure": "a measured one from the Crystallography Open Database"}, "values": {"barrier_eV": 0.92, "path_crosses_the_crystal": "in all three directions", "hops_calculated_in_DFT": [{"between": "two O sites", "length_Å": 3.19, "direction": "along ⟨110⟩", "saddle_above_the_lowest_form_eV": 0.63}, {"between": "two O sites", "length_Å": 2.97, "saddle_above_the_lowest_form_eV": 0.92}, {"between": "two O sites", "length_Å": 2.97, "saddle_above_the_lowest_form_eV": 1.07}], "neighbours_of_the_moving_ion": {"at_the_limiting_saddle": "2 Gd at 2.12 to 2.15 Å and 3 O at 2.87 to 3.25 Å", "nearest_other_atom_there": "Gd at 3.08 Å", "nearest_Gd_there_had_they_not_moved": "1.82 to 1.95 Å", "nearest_Gd_when_it_is_on_its_lattice_site": "4 at 2.29 to 2.38 Å"}, "by_the_learned_potential_alone": {"barrier_without_size_correction_eV": 1.12, "energies_along_the_limiting_hop_without_size_correction_eV": [0.0, 0.32, 0.83, 1.12, 0.84, 0.36, 0.0], "limiting_hop_bows_by_Å": 0.5}}, "ground_state": {"method": "r²SCAN", "program": "dft", "energy_above_hull_meV_per_atom": 0, "magnetic_order": "ferrimagnetic", "kind_of_order_is_decided_in_this_method": false}, "notes_on_the_results": {"notes": ["The barrier isn't corrected for the strain between the defect and its periodic copies, which is often worth 0.1 eV. The potential's correction, from a cell of 320 atoms (18.7 Å), wasn't applied, since its energies, on structures that it relaxed and DFT didn't, shift there against each other by up to 0.24 eV, which is more than strain would explain, so the cell's size may matter more than usual. By a sum over point charges, the charge's interaction with its copies makes the barrier too high by about 0.5 eV divided by the static permittivity, which wasn't calculated.", "For comparison, r²SCAN by the DFT code puts the limiting saddle 0.94 eV above the same form of the vacancy, in the same supercell, where HSE06 has 0.92.", "The supercell's net moment is 0.0 μB with the vacancy at rest, and 0.0 at the saddle. Each was started from one pattern of spins, and other states of the spins or orbitals, which weren't searched, could shift the barrier.", "On the vacancy and the saddle as r²SCAN had relaxed them, HSE06 found forces of 0.06 and 0.04 eV/Å (rms), so small that the gain from relaxing was only estimated.", "In the supercell the potential has 1.12 eV for the saddle that limits its own easiest path, and on the same structures, with no atom moved, a second potential, MACE-MPA-0, has 0.88 eV.", "The search follows a limited number of forms and hops, and can miss a lower path. Of 8 candidate hops, 6 were followed to a saddle.", "The remaining notes are on the crystal's structure and ground state.", "The magnetic order is undecided, since the lowest states are too close to rank with confidence. Its opposed Gd moments are equal, as in an antiferromagnet, and it counts as ferrimagnetic only because no symmetry relates their sites."]}, "run_times": {"this_property": ["PBEsol+U single point (40 atoms, 2×2×2 k-mesh, spin-polarised): 48 s on 4 vCPUs (Intel Xeon).", "HSE06 single point, 6 runs (spin-polarised): from 7.9 min (40 atoms, 2×2×2 k-mesh) to 22 min (79 atoms, 1 k-point, charged cell) on 16 vCPUs, summing to 90 min.", "r²SCAN single point (40 atoms, 2×2×2 k-mesh, spin-polarised): 55 s on 4 vCPUs (Intel Xeon).", "r²SCAN single point, 9 runs (79 atoms, 1 k-point, spin-polarised, charged cell): 20 to 29 s each on 16 vCPUs (AMD EPYC), summing to 3.6 min.", "The learned potential PET-OMat, relaxations and nudged elastic bands for a vacancy's hops (79 atoms, at least 6 paths, minima and saddles relaxed again with 319 atoms): 4.8 min on 16 vCPUs (Intel Xeon).", "The learned potential PET-OMat, finite-difference Hessian to precondition DFT's steps, 4 runs (79 atoms): 39 to 49 s each on 4 vCPUs, summing to 3.0 min.", "Together these used 27 vCPU-hours."]}}